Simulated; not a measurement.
{"formula": "Ca(BF4)2", "space_group": "C2/m", "property": "spin–orbit splittings at the band edges", "method": {"name": "r²SCAN with spin–orbit coupling", "program": "dft", "known_error": "In our tests on 11 semiconductors with no atom heavier than tellurium, r²SCAN's split-off energies were typically 5% under the measured ones (in Carrier and Wei, arXiv:cond-mat/0403409), while its gaps are usually too narrow, and its spin splittings have had only one test against measurement (Sakano et al., arXiv:1205.3005)."}, "notes": ["The bands, and so the gap, were made self-consistent with spin–orbit coupling, with no atom moved.", "The crystal has an inversion, which with time reversal keeps every level twofold, so no band's spins are split.", "Coordinates of k are in the reciprocal axes of the conventional cell.", "The remaining notes are on the crystal's structure and ground state.", "The gap of a halide in r²SCAN is typically 25 to 35% too narrow, by our tests."], "caution": "The crystal's structure or ground state is in some doubt; see the notes after the results.", "structure": {"cell": {"a": 9.663, "b": 5.585, "c": 5.239, "beta": 90.28}, "sites": [["Ca", "2a", 0, 0, 0], ["B", "4i", 0.3304, 0, 0.3261], ["F", "4i", 0.1886, 0, 0.2557], ["F", "4i", 0.3454, 0, 0.5837], ["F", "8j", 0.1079, 0.295, 0.7844]], "relaxed_in": "r²SCAN", "starting_structure": "a guess, made by putting other elements into another crystal's structure, and relaxing or resizing it with learned potentials"}, "values": {"r²SCAN_gap_without_the_coupling_eV": 8.85, "r²SCAN_gap_with_the_coupling_eV": 8.85, "valence_top_at": "near k = (0.67, 0, 0.12)", "conduction_bottom_at": "Γ", "valence_spin_splitting_meV": 0, "valence_spin_splitting_coefficient_α_eV_Å": 0, "conduction_spin_splitting_meV": 0, "conduction_spin_splitting_coefficient_α_eV_Å": 0}, "ground_state": {"method": "r²SCAN", "program": "dft", "energy_above_hull_meV_per_atom": 37, "magnetic_order": "none"}, "notes_on_the_results": {"notes": ["Without the coupling, neither edge is a threefold level that lies clear of the other bands, so no split-off energy is given.", "The remaining notes are on the crystal's structure and ground state.", "The crystal's relaxation moved far from the starting structure.", "The crystal lies 37 meV per atom above another structure of this formula, in space group Pbca."]}, "run_times": {"this_property": ["r²SCAN+SOC single point with band energies (11 atoms, 64 k-points, with a search for the band edges over many further k-points): 12 s on 16 vCPUs (AMD EPYC)."]}}